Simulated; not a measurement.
{"formula": "Hf2ON2", "space_group": "P1", "property": "effective masses", "method": {"name": "r²SCAN without spin–orbit coupling or phonons, as the bare bands' conductivity masses, averaged over each edge's carriers at 300 K", "program": "The DFT code and BoltzTraP2 26.3.1", "known_error": "In our tests against HSE06 with spin–orbit coupling, r²SCAN's mean masses were 8% off for the electrons of 12 semiconductors and 13% off for the holes of nine, which were mostly too light."}, "notes": ["A carrier's mass is the harmonic mean over directions.", "The distance to the next band is the least at one k-point, among the states within 0.1 eV of the edge.", "Coordinates of k are in the reciprocal axes of the conventional cell.", "The remaining notes are on the crystal's structure and ground state.", "The gap in r²SCAN is typically 20 to 30% too narrow, by our tests."], "structure": {"cell": {"a": 8.689, "b": 8.705, "c": 8.704, "alpha": 109.6, "beta": 109.45, "gamma": 109.24}, "sites": [["Hf", "1a", 0, 0, 0], ["Hf", "1a", 0.0036, 0.509, 0.5024], ["Hf", "1a", 0.0485, 0.2622, 0.7332], ["Hf", "1a", 0.2193, 0.4714, 0.1884], ["Hf", "1a", 0.2426, 0.21, 0.4716], ["Hf", "1a", 0.2614, 0.7278, 0.9696], ["Hf", "1a", 0.2842, 0.9717, 0.7633], ["Hf", "1a", 0.4716, 0.1842, 0.2251], ["Hf", "1a", 0.4976, 0.427, 0.9391], ["Hf", "1a", 0.5028, 0.9376, 0.4332], ["Hf", "1a", 0.5329, 0.755, 0.7152], ["Hf", "1a", 0.7135, 0.4679, 0.6879], ["Hf", "1a", 0.7543, 0.712, 0.4826], ["Hf", "1a", 0.7638, 0.2411, 0.983], ["Hf", "1a", 0.7929, 0.9817, 0.2628], ["Hf", "1a", 0.966, 0.6921, 0.2267], ["O", "1a", 0.2181, 0.737, 0.2147], ["O", "1a", 0.2675, 0.2728, 0.2509], ["O", "1a", 0.4764, 0.4942, 0.7071], ["O", "1a", 0.5198, 0.995, 0.7045], ["O", "1a", 0.7063, 0.6915, 0.2039], ["O", "1a", 0.7351, 0.9845, 0.0087], ["O", "1a", 0.7841, 0.9939, 0.5165], ["O", "1a", 0.9798, 0.4867, 0.7519], ["N", "1a", 0.0088, 0.2545, 0.4631], ["N", "1a", 0.023, 0.7732, 0.5079], ["N", "1a", 0.0232, 0.9498, 0.2317], ["N", "1a", 0.2067, 0.9504, 0.9643], ["N", "1a", 0.2442, 0.1803, 0.7019], ["N", "1a", 0.2885, 0.71, 0.7361], ["N", "1a", 0.2988, 0.4987, 0.9874], ["N", "1a", 0.4777, 0.6789, 0.4401], ["N", "1a", 0.4879, 0.1847, 0.4888], ["N", "1a", 0.5248, 0.9567, 0.2013], ["N", "1a", 0.5279, 0.2348, 0.0209], ["N", "1a", 0.7202, 0.4496, 0.4306], ["N", "1a", 0.7634, 0.4649, 0.9413], ["N", "1a", 0.7921, 0.7531, 0.7483], ["N", "1a", 0.9758, 0.2032, 0.9232], ["N", "1a", 0.9959, 0.4529, 0.2464]], "relaxed_in": "r²SCAN", "starting_structure": "a calculated one from the Materials Project"}, "values": {"electron_mass_mₑ": 0.66, "electron_masses_by_direction_mₑ": {"at 19° from the normal to the ab plane": 0.62, "at 19° from [11−1]": 0.66, "at 20° from a": 0.69}, "electron_density_of_states_mass_mₑ": 0.65, "effective_density_of_conduction_states_at_300_K_per_cm3": 1.3e+19, "conduction_bottom_at": "Γ", "distance_to_the_next_conduction_band_eV": 0.62, "hole_mass_mₑ": 2.8, "hole_masses_by_direction_mₑ": {"at 9° from [110]": 1.6, "at 21° from [101]": 4.0, "at 18° from [1−1−1]": 5.2}, "hole_density_of_states_mass_mₑ": 5.1, "effective_density_of_valence_states_at_300_K_per_cm3": 2.9e+20, "valence_top_at": "near k = (0.48, −0.47, 0.25)", "distance_to_the_next_valence_band_eV": 0.04}, "ground_state": {"method": "r²SCAN", "program": "dft", "energy_above_hull_meV_per_atom": 0, "magnetic_order": "none"}, "run_times": {"this_property": ["r²SCAN single point with band energies, 6 runs (40 atoms, 3×3×3 k-mesh): from 24 s (bands at 1 k-point) to 4.7 min (bands at 320 k-points) on 16 vCPUs (AMD EPYC), summing to 17 min.", "BoltzTraP2, band interpolation and Boltzmann transport (40 atoms, 6 bands, 580 irreducible k-points): 6 s on 4 vCPUs (AMD EPYC).", "Together these used 4.4 vCPU-hours."]}}